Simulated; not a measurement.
{"formula": "SrCuAs", "space_group": "P6_3/mmc", "property": "point defect", "of": {"defect": "Li on Sr's site"}, "method": {"name": "r²SCAN supercell at one k-point, searched from several starting structures in PBEsol, corrected for its size, and set against HSE06's band edges", "program": "VASP 6.6.1, with our DFT code for the band edges and the permittivity, and pydefect 0.10.1 for the correction", "known_error": "Twenty-four acceptors' levels were 0.26 eV from measured ones on average, and mostly too deep; formation energies were 0.5 eV off for Schottky and Frenkel pairs, nearly all in halides, and a like calculation of neutral oxygen vacancies was 0.8 eV off."}, "notes": ["Charges from +1 to −1 were calculated, in a supercell of 48 atoms whose images lie 11.2 Å apart. There, at one mean-value k-point, away from Γ, VASP relaxed eight defect structures with PBEsol, and then, with r²SCAN, the best at each charge that the defect held. A relaxation stops, often at its first step in the second functional, once it is predicted to gain under 4 meV more in the first or 8 meV in the second, and that gain is counted. One that runs out of steps may have up to 50 meV left. The size correction (after Kumagai and Oba) uses a static permittivity of 16.5 to 19.2 by axis."], "caution": "Some of these results are doubtful; see the notes after them.", "structure": {"cell": {"a": 4.248, "c": 8.566}, "sites": [["Sr", "2a", 0, 0, 0], ["Cu", "2c", "1/3", "2/3", 0.25], ["As", "2d", "1/3", "2/3", 0.75]], "relaxed_in": "r²SCAN", "starting_structure": "a calculated one from the Materials Project"}, "values": {"host_band_gap_eV": 0.54, "stable_charges": [0, -1], "transition_levels": [{"charges": "0/-1", "above_valence_band_eV": 0.01, "below_conduction_band_eV": 0.53, "kind": "shallow acceptor"}], "formation_energy_with_fermi_level_at_valence_band_top_eV": {"0": 0.29, "-1": 0.29}, "formation_energy_with_fermi_level_in_mid_gap_eV": 0.03, "growth_for_these_energies": {"favours_the_defect": "most", "chemical_potentials_from_elements_at_0_K_eV": {"Li": -1.12, "Sr": -2.62}, "in_equilibrium_with": ["solid SrCu₂As₂ (structure by analogy)", "solid Li₂SrCu₂As₂ (structure by analogy)"]}}, "ground_state": {"method": "r²SCAN", "program": "our DFT code", "energy_above_hull_meV_per_atom": 0, "magnetic_order": "none"}, "notes_on_the_results": {"notes": ["Aligned by the mean electrostatic potential, HSE06's valence-band top lies 0.31 eV below r²SCAN's, and its conduction-band bottom 0.13 eV above r²SCAN's, whose gap is 0.10 eV with the supercell's settings. Unless it is said below, a deep level stays put while those edges move, so its depth changes by that edge's shift.", "The level (0/−1) is shallow: no deeper state of its hole was found by a search that began in PBEsol, and a hydrogen-like model with a calculated band mass of 0.22 free-electron masses binds it by under 0.01 eV.", "At a charge of −1, it has 6 Cu at 3.17 to 3.24 Å, 6 As at 3.23 to 3.29 Å and 8 Sr at 4.19 to 4.30 Å, where Sr had 6 Cu at 3.26 Å, 6 As at 3.26 Å and 8 Sr at 4.25 to 4.28 Å.", "With the Fermi level less than 0.24 eV below the conduction-band bottom its energy is below zero, so it would form until it had pushed the Fermi level back.", "With so narrow a gap in r²SCAN the bands are far from parabolic, so the band mass is rough, and so is a shallow level's depth. Only the nearest neighbours are listed, so longer bonds may be left out.", "The remaining notes are on the crystal's structure and ground state.", "In r²SCAN, a gap as narrow as this crystal's is often half the real one, or less."]}, "run_times": {"this_property": ["Our DFT code, r²SCAN single point (6 atoms, 81 k-points): 6 s on 4 vCPUs (AMD EPYC).", "Our DFT code, HSE06 single point with band energies, 2 runs (6 atoms, 196 k-points): 44 s (bands at 3 k-points) and 57 s (bands at 1 k-point) on 16 vCPUs (AMD EPYC).", "Our DFT code, r²SCAN single point with band energies (6 atoms, 196 k-points, bands at 4 k-points): 8 s on 4 vCPUs (AMD EPYC).", "Our DFT code, r²SCAN DFPT Γ-point phonons, permittivity and Born charges with their ground state (6 atoms, 405 k-points, further k-points of its own for the field's response): 66 s on 16 vCPUs (AMD EPYC).", "pydefect, finite-size charge corrections, 7 runs: 2 s each on 4 vCPUs, summing to 14 s.", "Its runs, timed or not, include those on the perfect crystal, and any on an element, but not those behind its hull of competing phases."]}}